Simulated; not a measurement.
{"title": "Pd dissolved in Mo₃Si", "series": ["Guests in Mo₃Si, between the sites", "Guests in Mo₃Si, on the Mo site", "Guests in Mo₃Si, on the Si site", "Pd in silicides, between the sites", "Pd in silicides, on a metal's site", "Pd in silicides, on a non-metal's site"], "method": "Plane-wave PAW DFT in our DFT code, in a neutral periodic cell of the ideal crystal, of fixed size, at 0 K, with no zero-point energy or spin–orbit coupling. The learned potential PET-MAD-S 1.6 proposed starting structures, and gives none of the values. r²SCAN relaxed them with quicker settings: a 2×2×2 k-mesh, a smearing of 0.2 eV, coarser grids, larger cores for a host's late metals, and plane waves that fade out around 390 eV. r²SCAN's energies are single points at those structures, on a 5×5×5 mesh (interpolated from a coarser one) with that cutoff at 450 eV and a search for lower electronic and magnetic states, and are extrapolated from a smearing of 0.1 eV to none. PBEsol, RPBE and optB86b-vdW gave single points on the coarse mesh, with spin only where r²SCAN has moments and with those structures stretched to each one's own lattice, and take r²SCAN's correction for the mesh.", "definitions": "A solution energy is that of putting one guest atom in the crystal, and is positive where that costs energy. The guest comes from face-centred cubic Pd. A removed host atom goes to a reservoir at either of two limits. Each is where the host meets that pure element (body-centred cubic Mo; diamond-cubic Si) or, if that comes first, where the other element's vacancies cost nothing. Each method has its own limits, which are named as in r²SCAN. These are outer bounds, which ignore antisites, the host's other compounds and any that the guest would form. A relaxation volume is by how much the defect would swell a free crystal, from the cell's pressure. The strain energy is roughly what that swelling would take off the solution energy, and hasn't been taken off. A route's highest saddle includes the making of any vacancy, and so is its activation energy in equilibrium, along its easiest direction. Routes and sites that aren't listed aren't compared, and may be lower.", "known_errors": "These solution energies haven't been checked against measurements. Interstitials' barriers in compounds haven't been checked against measurements. In compounds, activation energies were on average 51% off the measured ones, and 9 of 10 were too high. That misses our mark for the values. In tests, a final mesh 1.6 times as dense moved 9 solution energies by 0.03 eV on average (0.9% of their size, and 0.06 eV at most). Cells of twice the size moved 15 solution energies by 0.05 eV on average (1.4% of their size, and 0.19 eV at most). VASP in our DFT code's place moved 9 solution energies by 0.01 eV on average (0.3% of their size, and 0.03 eV at most).", "doubts": ["Some of these results are doubtful; see the notes after them."], "host": {"name": "Mo₃Si", "structure": "Cr₃Si type (A15)", "space_group": "Pm-3n (223)", "r²SCAN lattice constants, Å": [4.884, 4.884, 4.884], "r²SCAN bulk modulus, GPa": 264, "supercell": "128 sites, at least 13.81 Å from their images", "formation energy, eV per atom": {"r²SCAN": -0.33, "PBEsol": -0.37, "RPBE": -0.31, "optB86b-vdW": -0.31}, "r²SCAN mean Bader charges, e": {"Mo": 0.21, "Si": -0.62}, "r²SCAN chemical potentials, in eV from the pure elements'": {"Mo-rich": {"Mo": 0.0, "Si": -1.32}, "Si-rich": {"Mo": -0.44, "Si": 0.0}}}, "sites": {"on the Mo site": {"solution energy, eV": {"against pure Mo": {"r²SCAN": 1.5, "PBEsol": 1.41, "RPBE": 1.37, "optB86b-vdW": 1.39}, "Mo-rich": {"r²SCAN": 1.5, "PBEsol": 1.41, "RPBE": 1.37, "optB86b-vdW": 1.39}, "Si-rich": {"r²SCAN": 1.06, "PBEsol": 0.91, "RPBE": 0.96, "optB86b-vdW": 0.98}}, "agreement": "r²SCAN, PBEsol, RPBE and optB86b-vdW put its value against pure Mo from 1.37 to 1.50 eV, a spread of 9% of r²SCAN's value.", "in r²SCAN": {"guest's nearest atoms' distances, Å": {"Mo": [2.52, 2.53, 3.0, 3.0, 3.0, 3.0, 3.01, 3.01, 3.01, 3.01], "Si": [2.72, 2.72, 2.72, 2.72]}, "guest's Bader charge, e": -0.63, "guest's Bader volume, Å³": 15.8, "guest's moment, μB": 0.0, "relaxation volume, Å³": 0.8, "those distances in the perfect crystal, Å": {"Mo": [2.44, 2.44, 2.99, 2.99, 2.99, 2.99, 2.99, 2.99, 2.99, 2.99], "Si": [2.73, 2.73, 2.73, 2.73]}, "guest's distance from the site, Å": 0.01, "largest move of a host atom, Å": 0.08, "strain energy of the fixed cell, eV": 0.0, "atoms around the guest (x y z from it, Å)": "Mo -2.52 0.00 0.00; Mo 2.53 0.00 0.00; Si -1.21 0.00 -2.43; Si -1.21 0.00 2.43; Si 1.23 -2.43 0.00; Si 1.23 2.43 0.00; Mo -1.23 -2.45 -1.22; Mo -1.23 -2.45 1.22; Mo -1.23 2.45 -1.22; Mo -1.23 2.45 1.22; Mo 1.25 -1.22 -2.45; Mo 1.25 -1.22 2.45; Mo 1.25 1.23 2.45; Mo 1.25 1.23 -2.45"}}, "on the Si site": {"solution energy, eV": {"against pure Si": {"r²SCAN": 1.54, "PBEsol": 1.53, "RPBE": 1.42, "optB86b-vdW": 1.35}, "Mo-rich": {"r²SCAN": 0.22, "PBEsol": 0.05, "RPBE": 0.19, "optB86b-vdW": 0.13}, "Si-rich": {"r²SCAN": 1.54, "PBEsol": 1.53, "RPBE": 1.42, "optB86b-vdW": 1.35}}, "agreement": "r²SCAN, PBEsol, RPBE and optB86b-vdW put its value against pure Si from 1.35 to 1.54 eV, a spread of 12% of r²SCAN's value.", "in r²SCAN": {"guest's nearest atoms' distances, Å": {"Mo": [2.76, 2.76, 2.76, 2.76, 2.76, 2.76, 2.76, 2.76, 2.76, 2.76, 2.76, 2.76]}, "guest's Bader charge, e": -0.98, "guest's Bader volume, Å³": 16.1, "guest's moment, μB": 0.0, "relaxation volume, Å³": 3.4, "those distances in the perfect crystal, Å": {"Mo": [2.73, 2.73, 2.73, 2.73, 2.73, 2.73, 2.73, 2.73, 2.73, 2.73, 2.73, 2.73]}, "guest's distance from the site, Å": 0.0, "largest move of a host atom, Å": 0.03, "strain energy of the fixed cell, eV": 0.01, "atoms around the guest (x y z from it, Å)": "Mo 1.24 0.00 2.47; Mo 1.24 0.00 -2.47; Mo -1.24 0.00 2.47; Mo -1.24 0.00 -2.47; Mo 2.47 1.24 0.00; Mo -2.47 -1.24 0.00; Mo -2.47 1.24 0.00; Mo 2.47 -1.24 0.00; Mo 0.00 -2.47 1.24; Mo 0.00 2.47 1.24; Mo 0.00 2.47 -1.24; Mo 0.00 -2.47 -1.24"}}, "added, as an interstitial": {"solution energy, eV": {"r²SCAN": 6.06, "PBEsol": 5.89, "RPBE": 5.56, "optB86b-vdW": 5.68}, "agreement": "r²SCAN, PBEsol, RPBE and optB86b-vdW put it from 5.56 to 6.06 eV, a spread of 8% of r²SCAN's value.", "in r²SCAN": {"form": "The guest lies off the sites, 1.04 Å from the nearest. Empty or shared site: Mo (1.0 Å from the guest). An atom of Mo (2.9 Å from the guest) stands on a site of Si. An atom of Si lies off the sites, 2.11 Å from the guest.", "guest's nearest atoms' distances, Å": {"Si": [2.11, 2.21], "Mo": [2.48, 2.53, 2.64, 2.7, 2.71]}, "guest's Bader charge, e": -1.62, "guest's Bader volume, Å³": 16.4, "guest's moment, μB": 0.0, "relaxation volume, Å³": 23.1, "atoms around the guest (x y z from it, Å)": "Si 2.09 -0.04 -0.28; Si -1.70 1.41 -0.09; Mo -1.64 -1.41 1.21; Mo -1.63 -1.40 -1.32; Mo 1.12 2.39 -0.10; Mo 1.11 -2.47 -0.03; Mo -0.22 1.20 2.41; Mo -0.20 1.23 -2.53; Si 1.01 -1.27 2.35; Mo 1.02 -1.22 -2.39; Mo 2.27 1.15 2.28", "strain energy of the fixed cell, eV": 0.24}}}, "compared": {"Mo-rich": {"lowest of these sites": {"r²SCAN": "Si site", "PBEsol": "Si site", "RPBE": "Si site", "optB86b-vdW": "Si site"}, "each route's highest saddle over the guest on its lowest site, eV": {"as an interstitial": {"r²SCAN": 7.21, "PBEsol": 7.2, "RPBE": 6.72, "optB86b-vdW": 6.87}, "by Mo vacancies": {"r²SCAN": 5.45, "PBEsol": 5.62, "RPBE": 4.96, "optB86b-vdW": 5.22}}, "lowest of these routes": {"r²SCAN": "by Mo vacancies", "PBEsol": "by Mo vacancies", "RPBE": "by Mo vacancies", "optB86b-vdW": "by Mo vacancies"}}, "Si-rich": {"lowest of these sites": {"r²SCAN": "Mo site", "PBEsol": "Mo site", "RPBE": "Mo site", "optB86b-vdW": "Mo site"}, "each route's highest saddle over the guest on its lowest site, eV": {"as an interstitial": {"r²SCAN": 6.37, "PBEsol": 6.34, "RPBE": 5.95, "optB86b-vdW": 6.03}, "by Mo vacancies": {"r²SCAN": 3.73, "PBEsol": 3.78, "RPBE": 3.37, "optB86b-vdW": 3.55}}, "lowest of these routes": {"r²SCAN": "by Mo vacancies", "PBEsol": "by Mo vacancies", "RPBE": "by Mo vacancies", "optB86b-vdW": "by Mo vacancies"}}}, "notes_on_the_results": {"doubts": ["The route by Mo vacancies has doubts, which its own record lists."]}, "run_times": ["r²SCAN relaxation of the perfect supercell, in our DFT code (128 atoms): 153 s on 16 vCPUs (Intel Xeon).", "r²SCAN single points at the full cutoff, on the fine mesh with a search for lower electronic states, and on the coarse mesh, in our DFT code, 7 runs (128 to 129 atoms): 40 to 55 s each on one H100.", "single points in PBEsol, RPBE, optB86b-vdW, in our DFT code, 4 runs (128 to 129 atoms): 12 to 29 s each on one H100.", "relaxations of a reference crystal or molecule in each functional, in our DFT code, 8 runs (1 to 8 atoms): 5 to 21 s each on 8 vCPUs (AMD EPYC, Intel Xeon).", "a search for single sites' forms with the learned potential PET-MAD-S 1.6, which only proposes structures, 2 runs (128 atoms): 105 to 111 s each on 4 vCPUs (AMD EPYC).", "r²SCAN relaxations of one site, in our DFT code, 2 runs (128 atoms): 156 to 239 s each on 8 vCPUs (AMD EPYC 9755).", "a search for forms and paths with the learned potential PET-MAD-S 1.6, which only proposes structures (129 atoms): 1,565 s on 8 vCPUs (AMD EPYC).", "a stretch of the search for the lowest path, which is many r²SCAN relaxations and elastic bands, in our DFT code (129 atoms): 496 s on one H100."]}